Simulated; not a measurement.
{"property": "formation energy and charge levels of a defect in a 2D semiconductor or insulator", "host": "monolayer GaS (GaSe type)", "formula": "GaS", "defect": "Si on a site of Ga beside a vacancy on a site of S", "symbol": "Si_Ga–v_S", "series": ["Atoms on a site of Ga, beside a vacancy on a site of S, in monolayer GaS, with what is put in changing", "Monolayers with Si on the site of a cation beside a vacancy on the site of an anion, with the host changing"], "method": "Plane-wave PAW DFT in our DFT code, on a free-standing monolayer that repeats only in its plane, with no symmetry and no vibrations. r²SCAN+rVV10 made 73 rough relaxations in a cell of 48 sites at one k-point, from different sites, remade bonds, random moves and net spins, and from the lowest neutral shapes among 120 relaxations in a learned potential. The search had no starts from the learned potential PET-MAD. In 3,051 other cases its starts gave a neutral form over 0.1 eV (4% of a typical gap) below the other first starts' in 1.0%, and such a form of another defect in 2.4%. That test covered only neutral states. r²SCAN+rVV10 relaxed the lowest few at each charge in the main cell of 144 sites at Γ, and HSE06, which has no dispersion here, relaxed the lowest few of those, and each charge's shape at the next. r²SCAN+rVV10 also tried HSE06's lowest. rev-vdW-DF2 relaxed only r²SCAN+rVV10's lowest, or failing that HSE06's. Each of these three functionals has its own lattice, which is held. Forces were brought under 0.025 eV/Å. The charges from −2 to +2 were tried. The screened hybrid is a single point on HSE06's structure. It is r²SCAN with a share of exact exchange that follows the sheet's calculated screening, from 15% at short range to 100% at long range. Spin–orbit coupling is only in the values that name it, which are single points with any moment along the normal. Each listed charge's lowest state in the main cell was tested by our DFT code's search for lower electronic states. A charged cell is corrected to a lone defect by our own form of the dielectric-slab correction (after Komsa and others, Phys. Rev. X 4, 031044), with r²SCAN+rVV10's static polarisabilities and the far atoms' potentials. The large cell has 256 sites.", "lab_check_and_known_error": "This kind missed its lab check for levels, sites and ionisation energies, and passed it for the type of doping. The levels were measured by tunnelling in Mo and W dichalcogenides on substrates, while these sheets are free, and are themselves uncertain by 0.1 to 0.35 eV. With spin–orbit shifts added, HSE06's one-electron levels missed 21 measured depths by 0.30 eV on average (14% of the gap, against a mark of 10%), mostly by being shallower, and ordered 87% of clearly different pairs rightly. Its charge transition levels missed 12 by 0.29 eV (15%), the screened hybrid's by 0.27 (14%), and both ordered only 55% rightly. HSE06 had the measured type of doping in 24 of 26 cases, and the site, shape or spin in 10 of 14, some of them measured on thicker crystals, and two hosts' ionisation energies missed by 3% on average. Before doubtful measurements were set aside those were 25 of 29, 10 of 15 and, for three hosts, 6%. No formation energy was checked against a measurement. In r²SCAN+rVV10, and mostly in Mo and W dichalcogenides, a cell about twice as large moved formation energies and levels by 0.02 eV on average (under 1% of the mean energy or gap), though a shallow carrier's can move by 0.2. In that functional VASP repeated 49 formation energies to 0.02 eV on average (0.7% of their mean size), and 99 levels to under 0.01 eV (0.3% of the gap). In 59 cases from across this kind, a search with three times the starts found an HSE06 state that was over 0.1 eV lower (4% of a typical gap) at 10 of 195 charges, by up to 0.85 eV, though at none in a Mo or W dichalcogenide.", "definitions": "A defect counts as named while its guests stay near their sites and no other atom leaves its own by most of a bond. Other defects of the same atoms, such as swaps, weren't searched in full. Charge transition levels are thermodynamic, between the lowest shapes and spins found at each charge, and include the weakly screened energy of charging a sheet in vacuum. Of the band gaps, only the screened hybrid's and G₀W₀'s have that energy too, so a level just beyond another method's edge (a negative depth) can be inside a free sheet's gap. The screened hybrid's depths can be a few tenths of an eV too large, as its gap is mostly wider than G₀W₀'s and lacks spin–orbit coupling. A substrate or a dielectric would narrow the gap, and make donors and acceptors shallower. A carrier spreads over the cell if its mean weight on the outer half of the atoms is over 60% of that on all. A charge that is only such a carrier isn't counted, and a method that doesn't hold a charge has no value for its levels. A defect that is positive at mid-gap acts as a donor, and one that is negative as an acceptor, while a neutral one may still be a deep trap. There two charges are given where a level lies within 0.1 eV, and a neutral defect's spread carrier counts as given up. The screening length is 2π times the in-plane polarisability. One-electron levels are Kohn–Sham eigenvalues above that method's valence band, aligned by the far atoms with no charge correction. They're among the ten bands on either side of the last filled one, less those that spread over the cell. Without spin or spin–orbit coupling each holds two electrons. HSE06's solid reservoirs have r²SCAN+rVV10's cells, which are scaled to its own minimum unless they hold layers, chains or molecules. In a limit that is rich in one of the host's elements, the monolayer sets the other's, and no further compound is considered. A method in which the monolayer is unstable against its elements has no such limits. Heights count from the bent sheet, and nearest atoms are in Å from the defect's middle, with z along the normal. Moments are Hirshfeld's. A small v is a vacancy.", "notes": [], "host_values": {"lattice_constants_Å": {"HSE06": [3.598], "r²SCAN+rVV10": [3.577], "rev-vdW-DF2": [3.61]}, "bonds_in_HSE06_Å": {"Ga–S": [2.33], "Ga–Ga": [2.46]}, "band_gap_eV": {"HSE06": 3.24, "screened hybrid": 4.29, "r²SCAN+rVV10": 2.81, "rev-vdW-DF2": 2.43, "r²SCAN+rVV10 with spin–orbit coupling": 2.8, "G₀W₀ from r²SCAN, on HSE06's structure": 4.25}, "valence_band_from_the_vacuum_eV": {"HSE06": -6.78, "screened hybrid": -7.34, "r²SCAN+rVV10": -6.49, "rev-vdW-DF2": -6.45, "r²SCAN+rVV10 with spin–orbit coupling": -6.49}, "static_screening_length_in_r²SCAN+rVV10_Å": 32.8, "carriers_trapped_by_the_perfect_sheet": {"about": "In the same cells and methods, the sheet with no defect was searched for a pair of holes or of electrons that traps itself, from joined atoms and broken bonds, and in HSE06 for a single carrier, from a few distortions. A positive depth means that they are lower trapped than in the band, and a negative one that the state is metastable. No barrier to trapping was calculated, and none of this was checked against a measurement.", "states": [{"carriers": "two electrons", "structure_in_HSE06": "Of the host's atoms, these have drawn together: Ga–Ga from 4.36 to 2.71 Å. Of the host's atoms, these have drawn apart: Ga–S from 2.33 to 3.26 Å and Ga–S from 2.33 to 3.27 Å.", "transition": "(0/-2)", "below_the_conduction_band_eV": {"HSE06": -0.64, "screened hybrid": -0.13, "r²SCAN+rVV10": -0.77}}, {"carriers": "a hole", "structure_in_HSE06": "No bond is made or broken. The largest moment is 0.12 μB, on Ga.", "transition": "(+1/0)", "above_the_valence_band_eV": {"HSE06": -0.27, "screened hybrid": 0.25}}, {"carriers": "two holes", "structure_in_HSE06": "Of the host's atoms, these have drawn apart: Ga–Ga from 2.46 to 4.32 Å.", "transition": "(+2/0)", "above_the_valence_band_eV": {"HSE06": -0.43, "screened hybrid": 0.01, "r²SCAN+rVV10": -0.83}}]}, "formation_energy_eV_per_formula_unit": {"HSE06": -1.55, "r²SCAN+rVV10": -1.46, "rev-vdW-DF2": -1.28}}, "formation_energy_when_neutral_eV": {"from diamond-structure Si, solid Ga (Cmce) and α-S": {"HSE06": 4.24, "r²SCAN+rVV10": 4.17, "rev-vdW-DF2": 3.68, "r²SCAN+rVV10 in the large cell": 4.17}, "on the two limits": "They are lower bounds, since a guest's own compounds with the host's elements may form first, which can raise them by several eV.", "Ga-rich, with Si from diamond-structure Si": {"HSE06": 2.69, "r²SCAN+rVV10": 2.7, "rev-vdW-DF2": 2.4}, "S-rich, with Si from diamond-structure Si": {"HSE06": 2.69, "r²SCAN+rVV10": 2.7, "rev-vdW-DF2": 2.4}}, "energy_to_part_it_into_its_two_neutral_defects_eV": {"HSE06": 0.91, "r²SCAN+rVV10": 0.88, "rev-vdW-DF2": 0.8}, "charge_with_the_Fermi_level_at_mid_gap": {"HSE06": "0", "screened hybrid": "0", "r²SCAN+rVV10": "0", "rev-vdW-DF2": "0"}, "charges_stable_within_the_gap": {"HSE06": [1, 0, -1], "screened hybrid": [1, 0, -1, -2]}, "charge_transition_levels": [{"transition": "(+2/+1)", "from_the_vacuum_eV": {"HSE06": -7.32, "screened hybrid": -7.34, "r²SCAN+rVV10": -7.42, "rev-vdW-DF2": -7.46, "r²SCAN+rVV10 with spin–orbit coupling": -7.42, "r²SCAN+rVV10 in the large cell": -7.43}, "above_the_valence_band_eV": {"HSE06": -0.55, "screened hybrid": 0.0, "r²SCAN+rVV10": -0.92, "rev-vdW-DF2": -1.01, "r²SCAN+rVV10 with spin–orbit coupling": -0.92, "r²SCAN+rVV10 in the large cell": -0.94}, "below_the_conduction_band_eV": {"HSE06": 3.79, "screened hybrid": 4.3, "r²SCAN+rVV10": 3.73, "rev-vdW-DF2": 3.44, "r²SCAN+rVV10 with spin–orbit coupling": 3.73, "r²SCAN+rVV10 in the large cell": 3.74}, "notes_on_the_results": {"caution": ["In HSE06 and the screened hybrid the perfect sheet's own level for trapped holes is deeper than this one or within 0.2 eV of it, so in this step the defect holds them little better, if at all."]}}, {"transition": "(+1/0)", "from_the_vacuum_eV": {"HSE06": -5.33, "screened hybrid": -5.44, "r²SCAN+rVV10": -5.42, "rev-vdW-DF2": -5.51, "r²SCAN+rVV10 with spin–orbit coupling": -5.42, "r²SCAN+rVV10 in the large cell": -5.43}, "above_the_valence_band_eV": {"HSE06": 1.44, "screened hybrid": 1.9, "r²SCAN+rVV10": 1.07, "rev-vdW-DF2": 0.94, "r²SCAN+rVV10 with spin–orbit coupling": 1.07, "r²SCAN+rVV10 in the large cell": 1.06}, "below_the_conduction_band_eV": {"HSE06": 1.8, "screened hybrid": 2.4, "r²SCAN+rVV10": 1.73, "rev-vdW-DF2": 1.49, "r²SCAN+rVV10 with spin–orbit coupling": 1.73, "r²SCAN+rVV10 in the large cell": 1.75}}, {"transition": "(0/-1)", "from_the_vacuum_eV": {"HSE06": -4.75, "screened hybrid": -4.8, "r²SCAN+rVV10": -4.75, "rev-vdW-DF2": -4.83, "r²SCAN+rVV10 with spin–orbit coupling": -4.75, "r²SCAN+rVV10 in the large cell": -4.75}, "above_the_valence_band_eV": {"HSE06": 2.02, "screened hybrid": 2.54, "r²SCAN+rVV10": 1.75, "rev-vdW-DF2": 1.62, "r²SCAN+rVV10 with spin–orbit coupling": 1.75, "r²SCAN+rVV10 in the large cell": 1.74}, "below_the_conduction_band_eV": {"HSE06": 1.22, "screened hybrid": 1.76, "r²SCAN+rVV10": 1.06, "rev-vdW-DF2": 0.81, "r²SCAN+rVV10 with spin–orbit coupling": 1.06, "r²SCAN+rVV10 in the large cell": 1.06}}, {"transition": "(-1/-2)", "from_the_vacuum_eV": {"HSE06": -3.16, "screened hybrid": -3.3, "r²SCAN+rVV10": -3.2, "rev-vdW-DF2": -3.36, "r²SCAN+rVV10 with spin–orbit coupling": -3.2, "r²SCAN+rVV10 in the large cell": -3.2}, "above_the_valence_band_eV": {"HSE06": 3.61, "screened hybrid": 4.04, "r²SCAN+rVV10": 3.29, "rev-vdW-DF2": 3.09, "r²SCAN+rVV10 with spin–orbit coupling": 3.29, "r²SCAN+rVV10 in the large cell": 3.29}, "below_the_conduction_band_eV": {"HSE06": -0.37, "screened hybrid": 0.26, "r²SCAN+rVV10": -0.49, "rev-vdW-DF2": -0.66, "r²SCAN+rVV10 with spin–orbit coupling": -0.49, "r²SCAN+rVV10 in the large cell": -0.49}}], "agreement_of_the_methods": "HSE06, r²SCAN+rVV10 and rev-vdW-DF2 agree on the sign of the formation energy from the elements, and span 0.56 eV, or 13% of the largest. HSE06, screened hybrid, r²SCAN+rVV10 and rev-vdW-DF2 agree on its charge at mid-gap. From the vacuum, the 4 functionals' (+2/+1) levels span 0.14 eV, or 4% of HSE06's gap. From the vacuum, the 4 functionals' (+1/0) levels span 0.18 eV, or 6% of HSE06's gap. From the vacuum, the 4 functionals' (0/-1) levels span 0.08 eV, or 2% of HSE06's gap. From the vacuum, the 4 functionals' (-1/-2) levels span 0.20 eV, or 6% of HSE06's gap.", "states": [{"charge": 2, "method": "HSE06", "net_spin_μB": 1, "structure": "One Si lies 0.05 Å sideways from a site of Ga, with 2 S at 2.16 Å and 1 Ga at 2.46 Å. A site of S is empty, and around it Ga–Ga is 4.20 Å, against 3.60 Å in the perfect sheet. The two sites are 2.33 Å apart.", "largest_moments_μB": ["Si 0.48", "Ga 0.08", "S 0.06", "S 0.06"], "Bader_charges_e": ["Si +1.11"], "one_electron_levels_in_the_gap_eV": {"HSE06": ["2.15: up, empty, 66% on Ga, 27% on S, 7% on Si", "2.57: up, empty, 64% on Ga, 28% on S, 7% on Si", "3.08 (×2): up, empty, 57% on Ga, 39% on S", "1.18: down, empty, 40% on Ga, 32% on Si, 28% on S", "2.45: down, empty, 55% on Ga, 29% on S, 16% on Si", "2.66: down, empty, 66% on Ga, 29% on S, 6% on Si"], "r²SCAN+rVV10 with spin–orbit coupling": ["0.63: empty", "1.68: empty", "1.94: empty", "2.04: empty", "2.12: empty", "2.63 (×2): empty", "2.65: empty"]}, "charge_correction_eV": 3.09, "nearest_atoms": ["Si 0.00 -1.06 1.12", "S -1.68 -1.99 2.12", "S 1.68 -1.99 2.12", "Ga 0.00 -1.08 -1.34", "Ga 2.10 2.26 1.04", "Ga -2.10 2.26 1.04", "S 1.79 4.14 2.28", "S -1.79 4.14 2.28", "S 3.57 1.07 2.29", "S -3.58 1.07 2.29"]}, {"charge": 1, "method": "HSE06", "net_spin_μB": 0, "structure": "One Si lies 0.35 Å sideways from a site of Ga, with 2 S at 2.22 and 2.25 Å and 1 Ga at 2.45 Å. A site of S is empty, and around it Ga–Ga is 3.68 Å, against 3.60 Å in the perfect sheet. The two sites are 2.34 Å apart.", "Bader_charges_e": ["Si +0.86"], "one_electron_levels_in_the_gap_eV": {"HSE06": ["0.14: filled, 47% on S, 36% on Ga, 17% on Si", "2.35: empty, 60% on Ga, 29% on S, 11% on Si", "2.53: empty, 52% on Ga, 32% on S, 16% on Si"], "r²SCAN+rVV10 with spin–orbit coupling": ["0.07 (×2): filled", "1.87 (×2): empty", "1.96 (×2): empty"]}, "charge_correction_eV": 0.78, "nearest_atoms": ["Si -0.05 -0.87 1.13", "S 1.64 -2.02 2.07", "S -1.64 -2.11 2.08", "Ga -1.67 1.71 1.08", "Ga 0.03 -1.22 -1.30", "Ga 2.00 1.98 1.02", "S -1.66 3.80 2.20", "Ga 1.78 -4.27 1.16", "S 1.84 3.91 2.24", "S -3.48 0.85 2.24", "S 3.61 0.90 2.25", "Ga -3.59 -1.19 1.13", "Ga -1.72 -4.31 1.14", "Ga 3.63 -1.15 1.14"]}, {"charge": 0, "method": "HSE06", "net_spin_μB": 1, "structure": "One Si lies 0.13 Å sideways from a site of Ga, with 2 S at 2.21 Å and 1 Ga at 2.46 Å. A site of S is empty, and around it Ga–Ga is 2.79 Å, against 3.60 Å in the perfect sheet. The two sites are 2.33 Å apart. Of the host's atoms, these have drawn together: Ga–Ga from 3.60 to 2.79 Å.", "largest_moments_μB": ["Si 0.26", "Ga 0.13", "Ga 0.13", "Ga 0.05"], "Bader_charges_e": ["Si +0.95"], "one_electron_levels_in_the_gap_eV": {"HSE06": ["0.03: up, filled, 65% on S, 35% on Ga", "0.19: up, filled, 50% on S, 37% on Ga, 13% on Si", "1.21: up, filled, 48% on Ga, 32% on S, 19% on Si", "2.93: up, empty, 53% on Ga, 33% on S, 13% on Si", "0.04: down, filled, 65% on S, 35% on Ga", "0.44: down, filled, 44% on Ga, 42% on S, 14% on Si", "2.11: down, empty, 47% on Ga, 31% on S, 23% on Si", "3.02: down, empty, 54% on Ga, 34% on S, 12% on Si"], "r²SCAN+rVV10 with spin–orbit coupling": ["0.04 (×2): filled", "0.16: filled", "0.32: filled", "1.09: filled", "1.73: empty", "2.44: empty", "2.54: empty"]}, "nearest_atoms": ["Si 0.00 -0.97 1.12", "Ga 1.39 1.97 1.18", "Ga -1.40 1.97 1.18", "S -1.66 -2.09 2.08", "S 1.65 -2.09 2.08", "Ga 0.00 -1.16 -1.33", "S 3.36 0.99 2.22", "S -3.37 0.99 2.22", "S 1.75 4.07 2.26", "S -1.75 4.07 2.27", "Ga 3.55 -1.04 1.14", "Ga -3.56 -1.04 1.14", "Ga -1.76 -4.25 1.12", "Ga 1.76 -4.25 1.12"], "next_states_found": [{"higher_by_eV": {"HSE06": 0.04}, "net_spin_μB": 1, "structure": "One Si lies 0.64 Å sideways from a site of Ga, with 2 S at 2.36 Å and 2 Ga at 2.45 and 2.79 Å. A site of S is empty, and around it Ga–Ga is 3.49 Å, against 3.60 Å in the perfect sheet. The two sites are 2.34 Å apart."}]}, {"charge": -1, "method": "HSE06", "net_spin_μB": 0, "structure": "One Si lies 0.06 Å inwards and 1.06 Å sideways from a site of Ga, with 1 S at 2.33 Å and 3 Ga at 2.44, 2.47 and 2.56 Å. From it, that site's other neighbours are 1 S at 3.22 Å. A site of S is empty, and around it Ga–Ga is 3.57 Å, against 3.60 Å in the perfect sheet. The two sites are 2.33 Å apart. The sheet bends by 0.2 Å across the cell.", "Bader_charges_e": ["Si +0.27"], "one_electron_levels_in_the_gap_eV": {"HSE06": ["0.08: filled, 65% on S, 34% on Ga", "0.14: filled, 59% on S, 37% on Ga", "0.25: filled, 62% on S, 33% on Ga, 5% on Si", "1.00: filled, 44% on Ga, 36% on S, 20% on Si", "3.05: empty, 46% on Ga, 35% on S, 19% on Si"], "r²SCAN+rVV10 with spin–orbit coupling": ["0.08 (×2): filled", "0.13 (×2): filled", "0.24 (×2): filled", "0.98 (×2): filled", "2.56 (×2): empty"]}, "charge_correction_eV": 0.77, "nearest_atoms": ["Si 0.18 -0.01 1.12", "S 1.48 -1.66 2.14", "Ga -1.76 1.65 1.18", "S -1.94 -2.08 2.39", "Ga -0.03 -0.79 -1.18", "Ga 1.80 1.85 0.95", "S -1.80 3.91 2.17", "Ga 1.56 -3.95 1.27", "S 1.70 3.95 2.13", "Ga 3.50 -0.95 1.18", "Ga -1.96 -4.07 1.37", "S -3.69 0.99 2.32", "Ga -3.69 -1.13 1.34"], "next_states_found": [{"higher_by_eV": {"HSE06": 0.02}, "net_spin_μB": 0, "structure": "One Ga lies 1.02 Å sideways from a site of Ga, with 2 Ga at 2.50 and 2.54 Å, 1 Si at 2.56 Å and 1 S at 2.59 Å. From it, that site's other neighbours are 1 S at 3.02 Å. One Si lies 0.11 Å inwards and 0.26 Å sideways from a site of Ga, with 2 S at 2.20 and 2.26 Å and 2 Ga at 2.44 and 2.56 Å. A site of S is empty. The sheet bends by 0.2 Å across the cell."}, {"higher_by_eV": {"HSE06": 0.11}, "net_spin_μB": 0, "structure": "One Si lies 0.13 Å sideways from a site of Ga, with 2 S at 2.25 Å and 1 Ga at 2.45 Å. A site of S is empty, and around it Ga–Ga is 2.54 Å, against 3.60 Å in the perfect sheet. The two sites are 2.33 Å apart. Of the host's atoms, these have drawn together: Ga–Ga from 3.60 to 2.54 Å."}]}, {"charge": -2, "method": "HSE06", "net_spin_μB": 1, "structure": "One Si lies 0.95 Å inwards and 0.81 Å sideways from a site of S, with 3 Ga at 2.43 (×2) and 2.47 Å. A site of Ga is empty, and around it Ga–S is 4.01 Å, against 4.09 Å in the perfect sheet and S–S is 3.70 Å, against 3.60 Å in the perfect sheet. The two sites are 2.34 Å apart. The sheet bends by 0.2 Å across the cell.", "largest_moments_μB": ["Si 0.47", "Ga 0.06", "Ga 0.06", "S 0.06", "S 0.06"], "Bader_charges_e": ["Si -0.01"], "one_electron_levels_in_the_gap_eV": {"HSE06": ["0.05: up, filled, 63% on S, 37% on Ga", "0.10: up, filled, 60% on S, 33% on Ga, 6% on Si", "0.32: up, filled, 64% on S, 35% on Ga", "0.40: up, filled, 62% on S, 32% on Ga, 6% on Si", "1.02: up, filled, 44% on Ga, 36% on S, 19% on Si", "1.84: up, filled, 36% on Si, 32% on Ga, 32% on S", "0.06: down, filled, 63% on S, 37% on Ga", "0.20: down, filled, 57% on S, 37% on Ga, 6% on Si", "0.34: down, filled, 65% on S, 35% on Ga", "0.46: down, filled, 60% on S, 32% on Ga, 9% on Si", "1.15: down, filled, 45% on Ga, 35% on S, 19% on Si", "3.10: down, empty, 39% on Ga, 31% on Si, 30% on S"], "r²SCAN+rVV10 with spin–orbit coupling": ["0.13: filled", "0.20: filled", "0.33 (×2): filled", "0.40: filled", "0.46: filled", "1.03: filled", "1.13: filled", "1.78: filled", "2.73: empty"]}, "charge_correction_eV": 3.11, "nearest_atoms": ["Si 0.00 0.15 1.39", "Ga 0.00 -0.79 -0.90", "Ga 1.79 1.78 1.11", "Ga -1.79 1.78 1.11", "S 1.85 -2.11 2.41", "S -1.85 -2.11 2.42", "S 1.76 3.94 2.19", "S -1.76 3.94 2.19", "Ga -1.81 -4.12 1.42", "Ga 1.81 -4.12 1.42", "Ga 3.58 -1.15 1.35", "Ga -3.58 -1.15 1.35"]}], "lowest_neutral_shapes_of_the_search": [{"method": "r²SCAN+rVV10, roughly, in the small cell", "above_the_lowest_eV": 0.0, "net_spin_μB": 1, "structure": "One Si lies 0.24 Å sideways from a site of Ga, with 2 S at 2.21 and 2.25 Å and 1 Ga at 2.45 Å. A site of S is empty, and around it Ga–Ga is 2.83 Å, against 3.58 Å in the perfect sheet. The two sites are 2.32 Å apart."}, {"method": "r²SCAN+rVV10, roughly, in the small cell", "above_the_lowest_eV": 0.07, "net_spin_μB": 1, "structure": "One Si lies 0.62 Å sideways from a site of Ga, with 2 S at 2.37 Å and 2 Ga at 2.43 and 2.75 Å. A site of S is empty, and around it Ga–Ga is 3.46 Å, against 3.58 Å in the perfect sheet. The two sites are 2.33 Å apart."}], "run_times": ["r²SCAN+rVV10 single point in our DFT code (48 atoms): 14 s on 4 vCPUs (AMD EPYC).", "r²SCAN+rVV10 rough relaxations of the search, up to eight in turn, in our DFT code, 16 runs (47 atoms): 148 to 1,432 s each on 4 vCPUs (AMD EPYC 9755).", "relaxations with a learned potential, and not DFT (47 atoms): 9 s on one shared H100.", "r²SCAN+rVV10 single point in our DFT code, 7 runs (143 to 144 atoms): 38 to 293 s each on 16 vCPUs (AMD EPYC, AMD EPYC 9755).", "r²SCAN+rVV10 relaxation in our DFT code, 10 runs (143 atoms): 124 to 717 s each on 16 vCPUs (AMD EPYC 9755, Intel Xeon 6975P-C).", "HSE06 single point in our DFT code (144 atoms): 14 s on one H200.", "HSE06 relaxation in our DFT code, 16 runs (143 atoms): 14 to 32 s each on one H100.", "HSE06 search for a lower electronic state in our DFT code, 7 runs (143 atoms): 30 to 41 s each on one H100.", "r²SCAN+rVV10 search for a lower electronic state in our DFT code, 7 runs (143 atoms): 267 to 526 s each on 16 vCPUs (AMD EPYC 9755).", "screened hybrid single point in our DFT code (144 atoms): 35 s on one H200.", "screened hybrid single point with a search for a lower electronic state in our DFT code, 5 runs (143 atoms): 47 to 112 s each on one H100.", "rev-vdW-DF2 single point in our DFT code (144 atoms): 43 s on 16 vCPUs (AMD EPYC).", "rev-vdW-DF2 relaxation with a search for a lower electronic state in our DFT code, 5 runs (143 atoms): 179 to 492 s each on 16 vCPUs (AMD EPYC 9755).", "r²SCAN+rVV10 spin–orbit single point in our DFT code (144 atoms): 12 s on one H200.", "r²SCAN+rVV10 spin–orbit single point with a search for a lower electronic state in our DFT code, 5 runs (143 atoms): 14 to 34 s each on one H100.", "r²SCAN+rVV10 single point in our DFT code (256 atoms): 74 s on 32 vCPUs (AMD EPYC).", "r²SCAN+rVV10 relaxation in our DFT code, 5 runs (255 atoms): 17 to 28 s each on one H100."]}